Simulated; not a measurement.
{"formula": "Ti2VIr", "space_group": "P4/mmm", "property": "relaxed structure and formation energy", "method": {"name": "r²SCAN", "program": "dft", "known_error": "On magnetic metals in our tests, it missed measured formation enthalpies by 0.08 eV per atom and volumes by 2% on average. Its competing phases and elements may have used any of our builds. Put on one zero, their energies agreed within 0.13 meV per atom in nine of ten, but about one magnetic run in fifty ended in another state."}, "notes": ["A learned potential took the relaxation's first steps, and DFT finished it. No distortion of lower symmetry was looked for, except any that an order of spins or orbitals brings, so the crystal may be unstable against one.", "The values with spin–orbit coupling rest on a further run, with no atom moved and the spins started along c. All the others leave it out.", "The hull is built from a list of measured and predicted phases of these elements, in the same method. Most of those were relaxed by a learned potential and then loosely by DFT, which in a few left the potential's cell as it was.", "In our tests the cohesive energies of 22 transition metals missed by 0.4 eV per atom on average, and a compound carries its elements' errors in proportion.", "The states at the Fermi level are averaged over about 0.1 eV.", "The formation energy is relative to ω-Ti (lower in r²SCAN than its usual form), bcc V and fcc Ir.", "r²SCAN can give a metal moments that are too large, or that the real one lacks, and can choose the wrong order."], "values": {"formation_energy_eV_per_atom": -0.63, "energy_above_hull_meV_per_atom": 37, "cohesive_energy_eV_per_atom": 5.92, "band_gap_eV": 0.0, "states_at_fermi_level_per_eV_per_atom": 0.85, "unenhanced_sommerfeld_coefficient_mJ_per_K2_per_mol_of_atoms": 2.01, "density_g_per_cm3": 9.4, "volume_Å3_per_atom": 14.97, "magnetic_order": "antiferromagnetic", "kind_of_order_is_decided_in_this_method": true, "net_moment_μB_per_formula_unit": 0.0, "formation_energy_with_spin_orbit_eV_per_atom": -0.63, "band_gap_with_spin_orbit_eV": 0.0, "states_at_fermi_level_with_spin_orbit_per_eV_per_atom": 0.87, "dimensions_of_bonding": 3, "is_polar": false, "nearest_neighbours_Å": {"Ti–Ir": 2.69, "Ti–V": 2.69}, "neighbours": {"Ti": "4 V at 2.69 Å, 4 Ir at 2.69 Å and 6 Ti (2 at 3.08 and 4 at 3.12 Å)", "V": "8 Ti at 2.69 Å, 2 V at 3.08 Å and 4 Ir at 3.12 Å", "Ir": "8 Ti at 2.69 Å, 2 Ir at 3.08 Å and 4 V at 3.12 Å"}, "lowest_mixture_of_other_formulas": [{"formula": "Ti3Ir", "space_group": "Pm-3n", "share_of_atoms": 0.444, "formation_energy_eV_per_atom": -0.614, "structure_is_from": "the Materials Project"}, {"formula": "Ti3VIr2", "space_group": "P-3m1", "share_of_atoms": 0.333, "formation_energy_eV_per_atom": -0.799, "structure_is_by_analogy": true}, {"formula": "V7Ir", "space_group": "I4/mmm", "share_of_atoms": 0.222, "formation_energy_eV_per_atom": -0.31, "structure_is_from": "Alexandria"}], "energy_above_that_mixture_meV_per_atom": -21}, "structure": {"cell": {"a": 4.407, "c": 3.083}, "sites": [["Ti", "2e", 0, 0.5, 0.5], ["V", "1a", 0, 0, 0], ["Ir", "1c", 0.5, 0.5, 0]], "relaxed_in": "r²SCAN", "before_relaxation": {"source": "a calculated one from the Alexandria database", "space_group": "P4/mmm", "cell": {"a": 4.436, "c": 3.028}, "sites": [["Ti", "2e", 0, 0.5, 0.5], ["V", "1a", 0, 0, 0], ["Ir", "1c", 0.5, 0.5, 0]]}}, "notes_on_the_results": {"notes": ["The crystal lies 37 meV per atom above another structure of this formula, one from the Materials Project in space group Fm-3m. That structure has a formation energy of −0.667 eV per atom and 15.0 Å³ per atom, and is listed with 4 atoms in its primitive cell. On its own mesh of k-points, that structure's gap is zero in r²SCAN."]}, "run_times": {"relaxation_and_ground_state": ["The learned potential PET-OMat, first guess at the structure, which DFT may not use (4 atoms): 10 s on 4 vCPUs (Intel Xeon).", "r²SCAN single point, 14 runs: from 7 s (4 atoms, 784 k-points, light settings) to 43 s (16 atoms, 200 k-points, spin-polarised, light settings) on 4 vCPUs (Intel Xeon), summing to 4.9 min.", "r²SCAN single point, 5 runs (spin-polarised): from 32 s (16 atoms, 256 k-points, light settings) to 3.1 min (16 atoms, 1,024 k-points) on 16 vCPUs (Intel Xeon), summing to 6.1 min.", "r²SCAN relaxation (4 atoms, 600 k-points, spin-polarised, 5 steps): 19 s on 4 vCPUs (Intel Xeon).", "r²SCAN relaxation, 6 runs (spin-polarised): from 16 s (8 atoms, 7×7×7 k-mesh, 6 steps) to 61 s (16 atoms, 168 k-points, 5 steps) on 16 vCPUs (Intel Xeon), summing to 3.2 min.", "r²SCAN single point with band energies (16 atoms, 1,024 k-points, bands at 111 k-points, spin-polarised): 2.1 min on 16 vCPUs (Intel Xeon).", "r²SCAN single point with density of states (16 atoms, 147 k-points, 1,176-point k-mesh for the density of states, spin-polarised): 34 s on 16 vCPUs (Intel Xeon).", "r²SCAN+SOC single point with density of states (16 atoms, 147 k-points, 1,176-point k-mesh for the density of states): 1.9 min on 16 vCPUs (Intel Xeon).", "Together these used 4.0 vCPU-hours."]}}